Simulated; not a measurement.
{"series": "on several surfaces: HCOOH replaces a surface OH with O₂CH, releasing H₂O", "what_changes": "the surface", "about": "These values are gathered from the members' own records, and the series may have further members that aren't given here. A pair of members is compared in the methods that have both. The methods disagree on it if two put it in opposite orders, each by more than any stated margin, and it's otherwise too close to tell if one is within that margin. Signs are counted likewise. A percentage is null where the mean size is within the margin. Agreement between methods doesn't show that they're right.", "quantities": [{"quantity": "the largest rise on the whole way from the reactants to the products, any desorption included, in eV", "methods_and_checks": [{"for": ["amorphous InGaZnO₄ with 6.9 OH per nm²", "hydroxylated monoclinic HfO₂(-111), with 2.3 terminal OH and 2.3 bridging OH per nm²", "hydroxylated α-Al₂O₃(0001), with 15.3 bridging OH per nm²"], "about": "Plane-wave PAW DFT on slabs in VASP 6.6.1, with no zero-point terms. A learned potential proposed the structures, r²SCAN+rVV10 converged them, and any other method is a single point on those. This sort of step hasn't been checked against measurements. Where 17 of our saddles' energies from the gas were set against experiments, mostly for small molecules on silicon and metals, r²SCAN+rVV10 was off by 0.38 eV on average (70% of their mean size), and too low in 16. On the same structures the error was 0.30 eV (55%) in rev-vdW-DF2, 0.28 eV (51%) in RPBE. These checks, and any counts of repeated searches, are from calculations in our DFT code, another code. On our DFT code's structures for 81 cases, VASP's barriers and energies differed from that code's by a mean 0.016 eV in r²SCAN+rVV10 (1.4% of their mean size), by 0.009 eV or less in HSE06-D3(BJ) and RPBE (under 1%), and by 0.031 eV in rev-vdW-DF2 (3%). In the 38 quickest of 64 cases that were repeated whole, r²SCAN+rVV10's values differed by a median 0.013 eV (1%). But three of those searches ended with another path or site, and had values up to fourfold, or 1.5 eV, apart. RPBE has no dispersion term, so can put a state that dispersion binds, as it does a large adsorbed molecule, far too high. The methods' agreement is therefore also counted without it."}, {"for": ["α-cristobalite SiO₂(101) with 4.9 single silanols per nm²"], "about": "Plane-wave PAW DFT on slabs in VASP 6.6.1, with no zero-point terms. A learned potential proposed the structures, r²SCAN+rVV10 converged them, and any other method is a single point on those. This sort of step hasn't been checked against measurements. Where 17 of our saddles' energies from the gas were set against experiments, mostly for small molecules on silicon and metals, r²SCAN+rVV10 was off by 0.38 eV on average (70% of their mean size), and too low in 16. On the same structures the error was 0.30 eV (55%) in rev-vdW-DF2, 0.28 eV (51%) in RPBE. These checks, and any counts of repeated searches, are from calculations in our DFT code, another code. On our DFT code's structures for 81 cases, VASP's barriers and energies differed from that code's by a mean 0.016 eV in r²SCAN+rVV10 (1.4% of their mean size), by 0.009 eV or less in HSE06-D3(BJ) and RPBE (under 1%), and by 0.031 eV in rev-vdW-DF2 (3%). In the 38 quickest of 64 cases that were repeated whole, r²SCAN+rVV10's values differed by a median 0.013 eV (1%). But three of those searches ended with another path or site, and had values up to fourfold, or 1.5 eV, apart. RPBE has no dispersion term, so can put a state that dispersion binds, as it does a large adsorbed molecule, far too high. The methods' agreement is therefore also counted without it. A value “on a cluster” is a hybrid's on the slab, corrected to the named method on a cluster that is cut from it, and so isn't independent of that hybrid's."}], "members": [{"member": "amorphous InGaZnO₄ with 6.9 OH per nm²", "note": "A path with no barrier was found. The rise from the adsorbed complex is unknown."}, {"member": "hydroxylated monoclinic HfO₂(-111), with 2.3 terminal OH and 2.3 bridging OH per nm²", "note": "No saddle was found.", "r²SCAN+rVV10": 1.05, "HSE06-D3(BJ)": 1.01, "rev-vdW-DF2": 0.95, "RPBE": 0.55}, {"member": "hydroxylated α-Al₂O₃(0001), with 15.3 bridging OH per nm²", "note": "No path was found."}, {"member": "α-cristobalite SiO₂(101) with 4.9 single silanols per nm²", "note": "Its own record lists a doubt. One of its bonds parts where no saddle was located, so its value may be too low.", "r²SCAN+rVV10": 1.11, "CCSD(T) on a cluster": 1.17, "HSE06-D3(BJ)": 1.19, "rev-vdW-DF2": 1.18, "RPBE": 1.49, "ωB97M-V on a cluster": 1.11}], "agreement": {"margin": 0.03, "all methods but RPBE and CCSD(T) on a cluster and ωB97M-V on a cluster": {"on_each_member's_sign": {"agree": 2, "disagree": 0}, "on_each_pair's_order": {"agree": 1, "disagree": 0}}, "all methods": {"on_each_member's_sign": {"agree": 2, "disagree": 0}, "on_each_pair's_order": {"agree": 1, "disagree": 0}}, "HSE06-D3(BJ) against r²SCAN+rVV10": {"on_each_member's_sign": {"agree": 2, "disagree": 0}, "on_each_pair's_order": {"agree": 1, "disagree": 0}, "mean_difference": 0.02, "mean_absolute_difference_as_percent_of_the_mean_size": 5.6, "mean_absolute_difference_in_changes_between_members_as_percent_of_their_mean_size": 200.0}, "rev-vdW-DF2 against r²SCAN+rVV10": {"on_each_member's_sign": {"agree": 2, "disagree": 0}, "on_each_pair's_order": {"agree": 1, "disagree": 0}, "mean_difference": -0.015, "mean_absolute_difference_as_percent_of_the_mean_size": 7.9, "mean_absolute_difference_in_changes_between_members_as_percent_of_their_mean_size": 283.3}, "RPBE against r²SCAN+rVV10": {"on_each_member's_sign": {"agree": 2, "disagree": 0}, "on_each_pair's_order": {"agree": 1, "disagree": 0}, "mean_difference": -0.06, "mean_absolute_difference_as_percent_of_the_mean_size": 40.7, "mean_absolute_difference_in_changes_between_members_as_percent_of_their_mean_size": 1466.7}}}, {"quantity": "the adsorption energy, in eV", "methods_and_checks": [{"for": ["amorphous InGaZnO₄ with 6.9 OH per nm²", "hydroxylated α-Al₂O₃(0001), with 15.3 bridging OH per nm²"], "about": "Plane-wave PAW DFT on slabs in VASP 6.6.1, with no zero-point terms. A learned potential proposed the structures, r²SCAN+rVV10 converged them, and any other method is a single point on those. This sort of step hasn't been checked against measurements. Where 17 of our saddles' energies from the gas were set against experiments, mostly for small molecules on silicon and metals, r²SCAN+rVV10 was off by 0.38 eV on average (70% of their mean size), and too low in 16. On the same structures the error was 0.30 eV (55%) in rev-vdW-DF2, 0.28 eV (51%) in RPBE. These checks, and any counts of repeated searches, are from calculations in our DFT code, another code. On our DFT code's structures for 81 cases, VASP's barriers and energies differed from that code's by a mean 0.016 eV in r²SCAN+rVV10 (1.4% of their mean size), by 0.009 eV or less in HSE06-D3(BJ) and RPBE (under 1%), and by 0.031 eV in rev-vdW-DF2 (3%). In the 38 quickest of 64 cases that were repeated whole, r²SCAN+rVV10's values differed by a median 0.013 eV (1%). But three of those searches ended with another path or site, and had values up to fourfold, or 1.5 eV, apart. RPBE has no dispersion term, so can put a state that dispersion binds, as it does a large adsorbed molecule, far too high. The methods' agreement is therefore also counted without it."}, {"for": ["α-cristobalite SiO₂(101) with 4.9 single silanols per nm²"], "about": "Plane-wave PAW DFT on slabs in VASP 6.6.1, with no zero-point terms. A learned potential proposed the structures, r²SCAN+rVV10 converged them, and any other method is a single point on those. This sort of step hasn't been checked against measurements. Where 17 of our saddles' energies from the gas were set against experiments, mostly for small molecules on silicon and metals, r²SCAN+rVV10 was off by 0.38 eV on average (70% of their mean size), and too low in 16. On the same structures the error was 0.30 eV (55%) in rev-vdW-DF2, 0.28 eV (51%) in RPBE. These checks, and any counts of repeated searches, are from calculations in our DFT code, another code. On our DFT code's structures for 81 cases, VASP's barriers and energies differed from that code's by a mean 0.016 eV in r²SCAN+rVV10 (1.4% of their mean size), by 0.009 eV or less in HSE06-D3(BJ) and RPBE (under 1%), and by 0.031 eV in rev-vdW-DF2 (3%). In the 38 quickest of 64 cases that were repeated whole, r²SCAN+rVV10's values differed by a median 0.013 eV (1%). But three of those searches ended with another path or site, and had values up to fourfold, or 1.5 eV, apart. RPBE has no dispersion term, so can put a state that dispersion binds, as it does a large adsorbed molecule, far too high. The methods' agreement is therefore also counted without it. A value “on a cluster” is a hybrid's on the slab, corrected to the named method on a cluster that is cut from it, and so isn't independent of that hybrid's."}], "members": [{"member": "amorphous InGaZnO₄ with 6.9 OH per nm²", "note": "Its own record lists a doubt. It lies at whichever site of one amorphous patch its own search chose, so a difference from another member can be that of their sites.", "r²SCAN+rVV10": -1.06, "HSE06-D3(BJ)": -0.97, "rev-vdW-DF2": -0.95, "RPBE": -0.41}, {"member": "hydroxylated α-Al₂O₃(0001), with 15.3 bridging OH per nm²", "r²SCAN+rVV10": -1.05, "HSE06-D3(BJ)": -1.02, "rev-vdW-DF2": -0.99, "RPBE": -0.46}, {"member": "α-cristobalite SiO₂(101) with 4.9 single silanols per nm²", "note": "Its own record lists a doubt.", "r²SCAN+rVV10": -0.87, "CCSD(T) on a cluster": -0.85, "HSE06-D3(BJ)": -0.85, "rev-vdW-DF2": -0.81, "RPBE": -0.36, "ωB97M-V on a cluster": -0.85}], "agreement": {"margin": 0.03, "all methods but RPBE and CCSD(T) on a cluster and ωB97M-V on a cluster": {"on_each_member's_sign": {"agree": 3, "disagree": 0}, "on_each_pair's_order": {"agree": 2, "disagree": 0, "too_close_to_tell": 1}}, "all methods": {"on_each_member's_sign": {"agree": 3, "disagree": 0}, "on_each_pair's_order": {"agree": 2, "disagree": 0, "too_close_to_tell": 1}}, "HSE06-D3(BJ) against r²SCAN+rVV10": {"on_each_member's_sign": {"agree": 3, "disagree": 0}, "on_each_pair's_order": {"agree": 2, "disagree": 0, "too_close_to_tell": 1}, "mean_difference": 0.0467, "mean_absolute_difference_as_percent_of_the_mean_size": 4.7, "mean_absolute_difference_in_changes_between_members_as_percent_of_their_mean_size": 36.8}, "rev-vdW-DF2 against r²SCAN+rVV10": {"on_each_member's_sign": {"agree": 3, "disagree": 0}, "on_each_pair's_order": {"agree": 2, "disagree": 0, "too_close_to_tell": 1}, "mean_difference": 0.0767, "mean_absolute_difference_as_percent_of_the_mean_size": 7.7, "mean_absolute_difference_in_changes_between_members_as_percent_of_their_mean_size": 26.3}, "RPBE against r²SCAN+rVV10": {"on_each_member's_sign": {"agree": 3, "disagree": 0}, "on_each_pair's_order": {"agree": 2, "disagree": 0, "too_close_to_tell": 1}, "mean_difference": 0.583, "mean_absolute_difference_as_percent_of_the_mean_size": 58.7, "mean_absolute_difference_in_changes_between_members_as_percent_of_their_mean_size": 73.7}}}, {"quantity": "the reaction energy, in eV", "methods_and_checks": [{"for": ["amorphous InGaZnO₄ with 6.9 OH per nm²", "hydroxylated monoclinic HfO₂(-111), with 2.3 terminal OH and 2.3 bridging OH per nm²", "hydroxylated α-Al₂O₃(0001), with 15.3 bridging OH per nm²"], "about": "Plane-wave PAW DFT on slabs in VASP 6.6.1, with no zero-point terms. A learned potential proposed the structures, r²SCAN+rVV10 converged them, and any other method is a single point on those. This sort of step hasn't been checked against measurements. Where 17 of our saddles' energies from the gas were set against experiments, mostly for small molecules on silicon and metals, r²SCAN+rVV10 was off by 0.38 eV on average (70% of their mean size), and too low in 16. On the same structures the error was 0.30 eV (55%) in rev-vdW-DF2, 0.28 eV (51%) in RPBE. These checks, and any counts of repeated searches, are from calculations in our DFT code, another code. On our DFT code's structures for 81 cases, VASP's barriers and energies differed from that code's by a mean 0.016 eV in r²SCAN+rVV10 (1.4% of their mean size), by 0.009 eV or less in HSE06-D3(BJ) and RPBE (under 1%), and by 0.031 eV in rev-vdW-DF2 (3%). In the 38 quickest of 64 cases that were repeated whole, r²SCAN+rVV10's values differed by a median 0.013 eV (1%). But three of those searches ended with another path or site, and had values up to fourfold, or 1.5 eV, apart. RPBE has no dispersion term, so can put a state that dispersion binds, as it does a large adsorbed molecule, far too high. The methods' agreement is therefore also counted without it."}, {"for": ["α-cristobalite SiO₂(101) with 4.9 single silanols per nm²"], "about": "Plane-wave PAW DFT on slabs in VASP 6.6.1, with no zero-point terms. A learned potential proposed the structures, r²SCAN+rVV10 converged them, and any other method is a single point on those. This sort of step hasn't been checked against measurements. Where 17 of our saddles' energies from the gas were set against experiments, mostly for small molecules on silicon and metals, r²SCAN+rVV10 was off by 0.38 eV on average (70% of their mean size), and too low in 16. On the same structures the error was 0.30 eV (55%) in rev-vdW-DF2, 0.28 eV (51%) in RPBE. These checks, and any counts of repeated searches, are from calculations in our DFT code, another code. On our DFT code's structures for 81 cases, VASP's barriers and energies differed from that code's by a mean 0.016 eV in r²SCAN+rVV10 (1.4% of their mean size), by 0.009 eV or less in HSE06-D3(BJ) and RPBE (under 1%), and by 0.031 eV in rev-vdW-DF2 (3%). In the 38 quickest of 64 cases that were repeated whole, r²SCAN+rVV10's values differed by a median 0.013 eV (1%). But three of those searches ended with another path or site, and had values up to fourfold, or 1.5 eV, apart. RPBE has no dispersion term, so can put a state that dispersion binds, as it does a large adsorbed molecule, far too high. The methods' agreement is therefore also counted without it. A value “on a cluster” is a hybrid's on the slab, corrected to the named method on a cluster that is cut from it, and so isn't independent of that hybrid's."}], "members": [{"member": "amorphous InGaZnO₄ with 6.9 OH per nm²", "note": "Its own record lists a doubt. It lies at whichever site of one amorphous patch its own search chose, so a difference from another member can be that of their sites.", "r²SCAN+rVV10": -0.52, "HSE06-D3(BJ)": -0.52, "rev-vdW-DF2": -0.48, "RPBE": -0.33}, {"member": "hydroxylated monoclinic HfO₂(-111), with 2.3 terminal OH and 2.3 bridging OH per nm²", "r²SCAN+rVV10": -1.09, "HSE06-D3(BJ)": -1.05, "rev-vdW-DF2": -0.95, "RPBE": -0.61}, {"member": "hydroxylated α-Al₂O₃(0001), with 15.3 bridging OH per nm²", "r²SCAN+rVV10": -0.31, "HSE06-D3(BJ)": -0.34, "rev-vdW-DF2": -0.27, "RPBE": 0.11}, {"member": "α-cristobalite SiO₂(101) with 4.9 single silanols per nm²", "note": "Its own record lists a doubt.", "r²SCAN+rVV10": 0.11, "CCSD(T) on a cluster": 0.04, "HSE06-D3(BJ)": 0.07, "rev-vdW-DF2": 0.14, "RPBE": 0.26, "ωB97M-V on a cluster": 0.06}], "agreement": {"margin": 0.03, "all methods but RPBE and CCSD(T) on a cluster and ωB97M-V on a cluster": {"on_each_member's_sign": {"agree": 4, "disagree": 0}, "on_each_pair's_order": {"agree": 6, "disagree": 0}}, "all methods": {"on_each_member's_sign": {"agree": 3, "disagree": 1}, "on_each_pair's_order": {"agree": 6, "disagree": 0}}, "HSE06-D3(BJ) against r²SCAN+rVV10": {"on_each_member's_sign": {"agree": 4, "disagree": 0}, "on_each_pair's_order": {"agree": 6, "disagree": 0}, "mean_difference": -0.0075, "mean_absolute_difference_as_percent_of_the_mean_size": 5.4, "mean_absolute_difference_in_changes_between_members_as_percent_of_their_mean_size": 7.1}, "rev-vdW-DF2 against r²SCAN+rVV10": {"on_each_member's_sign": {"agree": 4, "disagree": 0}, "on_each_pair's_order": {"agree": 6, "disagree": 0}, "mean_difference": 0.0625, "mean_absolute_difference_as_percent_of_the_mean_size": 12.3, "mean_absolute_difference_in_changes_between_members_as_percent_of_their_mean_size": 8.7}, "RPBE against r²SCAN+rVV10": {"on_each_member's_sign": {"agree": 3, "disagree": 1}, "on_each_pair's_order": {"agree": 6, "disagree": 0}, "mean_difference": 0.31, "mean_absolute_difference_as_percent_of_the_mean_size": 61.1, "mean_absolute_difference_in_changes_between_members_as_percent_of_their_mean_size": 32.0}}}]}